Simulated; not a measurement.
{"formula": "Ti3Au4Al", "space_group": "I4/mmm", "property": "plasma frequency and Fermi velocity", "method": {"name": "r²SCAN", "program": "The DFT code and BoltzTraP2 26.3.1", "known_error": "In our tests on 28 metals, its plasma frequencies missed the measured ones by 13% in the median and were mostly too high, most of all in the magnets Fe and FeSn, at 1.7 and 2.6 times the measured."}, "notes": ["BoltzTraP2 interpolated the bands from 330 irreducible k-points. The sums over the Fermi surface are at 300 K, without spin–orbit coupling. The plasma frequency is Drude's, unscreened. All electrons are taken to have one mean free path λ, which isn't calculated. Correlations that make electrons heavier are left out.", "These are the figures of the magnetic order that is given, and can change much with that order.", "The remaining notes are on the crystal's structure and ground state.", "r²SCAN can give a metal moments that are too large, or that the real one lacks, and can choose the wrong order."], "values": {"plasma_frequency_eV": 3.76, "rms_fermi_velocity_1e5_m_per_s": 4.74, "resistivity_times_mean_free_path_1e-16_ohm_m2": 17.7, "lowest_plasma_frequency_eV": 1.46, "highest_plasma_frequency_eV": 4.49, "resistivity_times_mean_free_path_along_best_axis_1e-16_ohm_m2": 12.8, "resistivity_times_mean_free_path_along_worst_axis_1e-16_ohm_m2": 76.3, "spin_polarisation_of_current_percent": -23}, "structure": {"cell": {"a": 4.416, "c": 13.8}, "sites": [["Ti", "2a", 0, 0, 0], ["Ti", "4e", 0, 0, 0.2553], ["Au", "8g", 0, 0.5, 0.1168], ["Al", "2b", 0, 0, 0.5]], "relaxed_in": "r²SCAN", "starting_structure": "a calculated one from the Alexandria database"}, "ground_state": {"method": "r²SCAN", "program": "dft", "energy_above_hull_meV_per_atom": 58, "magnetic_order": "ferromagnetic"}, "notes_on_the_results": {"notes": ["The plasma frequency is 4.49 eV in the ab plane and 1.46 along c, with a root mean square of 3.76.", "The resistivity times λ is 12.8 × 10⁻¹⁶ Ω m² in the ab plane and 76.3 along c, with a harmonic mean of 17.7.", "The mean plasma frequency is 2.33 eV for the majority spin and 2.95 eV for the minority spin, which add in squares. In these sums the two spins have 0.23 and 0.17 states per eV and atom, with root-mean-square velocities of 3.89 and 5.68 × 10⁵ m/s. With one relaxation time, the current's spin polarisation is 23%, in favour of the minority spin."]}, "run_times": {"this_property": ["r²SCAN single point with band energies, 5 runs (8 atoms, 784 k-points, spin-polarised): from 12 s (bands at 161 k-points) to 43 s (bands at 320 k-points) on 16 vCPUs, summing to 2.3 min.", "BoltzTraP2, band interpolation and Boltzmann transport, 3 runs (8 atoms): from 5 s (15 bands, 65 irreducible k-points) to 6 s (16 bands, 330 irreducible k-points) on 4 vCPUs (AMD EPYC), summing to 16 s.", "Together these used 38 vCPU-minutes."]}}